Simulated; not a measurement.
{"formula": "Sr3RhSn3", "space_group": "C2/m", "property": "Bader charges", "method": {"name": "r²SCAN, with Bader's analysis of the density", "program": "our DFT code", "known_error": "In our tests on over 100 crystals, our DFT code's and VASP's mean charges of an element differed by 0.01 e in the median, and by about 0.3 e at most, in perchlorates, where our DFT code's match a calculation with all the electrons."}, "notes": ["Sites are numbered by element in the order of the structure's list, and are given only where an element's atoms differ by 0.05 e or more.", "A Bader charge is not an oxidation state: in a salt it's usually smaller, and in an alloy it also counts how the atoms share the space.", "Our own script averages the atoms' charges, and gives any maximum of the density on a bond between two like atoms of a non-metal or metalloid to those atoms.", "Electrons between the atoms, as in an electride, count as an atom's unless the density has a maximum there.", "The values leave out spin–orbit coupling."], "structure": {"cell": {"a": 11.888, "b": 4.812, "c": 15.792, "beta": 109.68}, "sites": [["Sr", "4i", 0.0186, 0, 0.3862], ["Sr", "4i", 0.0993, 0, 0.9188], ["Sr", "4i", 0.2428, 0, 0.235], ["Rh", "4i", 0.2586, 0, 0.6049], ["Sn", "4i", 0.3291, 0, 0.4582], ["Sn", "4i", 0.3887, 0, 0.9221], ["Sn", "4i", 0.4559, 0, 0.7565]], "relaxed_in": "r²SCAN", "starting_structure": "a calculated one from the Alexandria database"}, "values": {"mean_charges_e": {"Sr": 1.34, "Rh": -1.18, "Sn": -0.95}, "charges_of_unlike_sites_e": {"Sn1": -0.28, "Sn2": -1.33, "Sn3": -1.23}, "mean_basin_volumes_Å3": {"Sr": 21.5, "Rh": 28.6, "Sn": 39.8}}, "ground_state": {"method": "r²SCAN", "program": "our DFT code", "energy_above_hull_meV_per_atom": 29, "magnetic_order": "none"}, "run_times": {"this_property": ["Our DFT code, r²SCAN single point with Bader charges (14 atoms, 240 k-points): 22 s on 16 vCPUs (AMD EPYC)."]}}